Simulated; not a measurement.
{"formula": "K2GeAs2", "space_group": "Ibam", "property": "Seebeck coefficient against doping and temperature", "of": {"carriers": "electrons"}, "method": {"name": "Boltzmann equation at a constant relaxation time, on HSE06's bands with spin–orbit coupling, as our own script fitted them to its levels and r²SCAN's", "program": "The DFT code and BoltzTraP2 26.3.1", "known_error": "In our only tests with gaps over 1 eV in r²SCAN, on three oxides and TiCoSb, whose gaps reach 2.2 eV, it fell short of all 14 measured coefficients, typically by a third."}, "notes": ["BoltzTraP2 interpolated the bands from 353 k-points that symmetry leaves distinct, and misses further points near the edges by about 1 meV.", "Each mass is that of one parabolic band with as many electrons and the same conductivity or Seebeck coefficient.", "The values without an axis are for grains of all orientations side by side.", "While one sign of carrier conducts, the coefficient depends on how the relaxation time changes with energy, and not on its length. The second set of values has scattering in proportion to the density of states, which in doped crystals missed measurements by more, nearly always falling short, and sometimes had the wrong sign.", "Doping only moves the Fermi level in the static crystal's bands, which is crude at 10²¹ per cm³. Phonon drag and polarons are left out, and whether the crystal can be so doped or so heated isn't calculated."], "caution": "Some of these results are doubtful; see the notes after them.", "structure": {"cell": {"a": 6.957, "b": 13.291, "c": 6.528}, "sites": [["K", "8j", 0.1662, 0.3575, 0], ["Ge", "4a", 0, 0, 0.25], ["As", "8j", 0.1736, 0.1039, 0]], "relaxed_in": "r²SCAN+rVV10", "starting_structure": "a measured one from the Crystallography Open Database"}, "values": {"net_doping_per_cm3": [1e+18, 1e+19, 1e+20, 1e+21], "seebeck_coefficient_microvolt_per_K": {"300 K": [-575, -378, -193, -71], "600 K": [-684, -486, -293, -130], "900 K": [-743, -545, -349, -167]}, "seebeck_coefficient_with_scattering_by_density_of_states_microvolt_per_K": {"300 K": [-511, -314, -132, -17], "600 K": [-608, -410, -218, -76], "900 K": [-679, -481, -288, -133]}, "seebeck_coefficient_by_axis_microvolt_per_K": {"a": {"300 K": [-563, -366, -180, -56], "600 K": [-658, -460, -266, -96], "900 K": [-705, -507, -310, -122]}, "b": {"300 K": [-582, -385, -198, -65], "600 K": [-681, -483, -289, -119], "900 K": [-732, -534, -338, -152]}, "c": {"300 K": [-580, -383, -199, -81], "600 K": [-700, -503, -310, -149], "900 K": [-764, -566, -370, -188]}}, "conductivity_over_relaxation_time_1e18_per_ohm_m_s": {"300 K": [0.026, 0.26, 2.5, 21], "600 K": [0.023, 0.23, 2.2, 19], "900 K": [0.02, 0.2, 2.0, 18]}, "conductivity_over_relaxation_time_by_axis_1e18_per_ohm_m_s": {"a": {"300 K": [0.026, 0.26, 2.4, 16], "600 K": [0.019, 0.19, 1.9, 13], "900 K": [0.015, 0.15, 1.4, 11]}, "b": {"300 K": [0.016, 0.16, 1.6, 14], "600 K": [0.014, 0.14, 1.4, 12], "900 K": [0.012, 0.12, 1.2, 11]}, "c": {"300 K": [0.036, 0.36, 3.6, 33], "600 K": [0.034, 0.34, 3.4, 32], "900 K": [0.033, 0.33, 3.2, 32]}}, "undoped_seebeck_coefficient_microvolt_per_K": {"900 K": -186}, "undoped_seebeck_coefficient_with_scattering_by_density_of_states_microvolt_per_K": {"900 K": -164}, "undoped_seebeck_coefficient_by_axis_microvolt_per_K": {"a": {"900 K": -622}, "b": {"900 K": -482}, "c": {"900 K": 9}}, "undoped_conductivity_over_relaxation_time_1e18_per_ohm_m_s": {"900 K": 0.0006}, "undoped_conductivity_over_relaxation_time_by_axis_1e18_per_ohm_m_s": {"a": {"900 K": 0.00032}, "b": {"900 K": 0.0003}, "c": {"900 K": 0.0012}}, "undoped_carriers_of_each_sign_per_cm3": {"900 K": 1.8e+16}, "fermi_level_above_the_conduction_band_bottom_eV": {"300 K": [-0.11, -0.05, 0.02, 0.16], "600 K": [-0.28, -0.16, -0.03, 0.13], "900 K": [-0.48, -0.3, -0.11, 0.1]}, "conductivity_mass_in_electron_masses": {"300 K": [1.1, 1.1, 1.1, 1.4], "600 K": [1.2, 1.3, 1.3, 1.5], "900 K": [1.4, 1.4, 1.4, 1.6]}, "seebeck_mass_in_electron_masses": {"300 K": [1.9, 1.9, 1.9, 2.4], "600 K": [2.2, 2.2, 2.2, 2.5], "900 K": [2.3, 2.3, 2.3, 2.4]}, "highest_power_factor_over_relaxation_time_1e10_W_per_m_K2_s": {"300 K": 11, "600 K": 32, "900 K": 50}, "doping_at_that_power_factor_per_cm3": {"300 K": 5e+20, "600 K": 9e+20, "900 K": 1e+21}, "seebeck_coefficient_at_that_power_factor_microvolt_per_K": {"300 K": -98, "600 K": -135, "900 K": -167}, "with_a_coefficient_of_at_least_100_microvolt_per_K": {"highest_power_factor_over_relaxation_time_1e10_W_per_m_K2_s": {"300 K": 11}, "doping_at_that_power_factor_per_cm3": {"300 K": 5e+20}, "seebeck_coefficient_at_that_power_factor_microvolt_per_K": {"300 K": -101}}, "gap_of_these_bands_eV": 1.58}, "ground_state": {"method": "r²SCAN+rVV10", "program": "dft", "energy_above_hull_meV_per_atom": 0, "magnetic_order": "none"}, "notes_on_the_results": {"notes": ["The bands are r²SCAN's, corrected by a fit to HSE06's own levels at 36 k-points. Near the edges the fit misses a point that is left out of it by about 6 meV, on average.", "The bands have a gap of 1.58 eV, against a gap of 1.13 eV in r²SCAN with spin–orbit coupling.", "Within 0.3 eV of their bottom, the conduction bands have minima at a point near k = (0, 0.98, 0.32) (2 valleys) and at Γ (one valley, 0.29 eV higher). Here k is in the reciprocal axes of the conventional cell. Valleys with a barrier of under 15 meV between them count as one.", "The undoped values hang on the gap, and the coefficient above all on the assumption that electrons and holes have the same relaxation time. At 900 K they hold only for a perfect crystal, since a real one's defects can outnumber so few carriers. At 300 and 600 K the gap is too wide for the sums to give them.", "The highest power factor is sought among the dopings of 10¹⁷ to 10²¹ per cm³ that give the coefficient the carriers' own sign, and leave the Fermi level within 0.5 eV of the gap. At 900 K it is still rising at one of those limits. At 300 K its coefficient is under 100 μV/K in size, so the carriers' own conduction of heat would leave a poor thermoelectric.", "The remaining notes are on the crystal's structure and ground state.", "At its size, the gap in r²SCAN+rVV10 is typically 20 to 40% too narrow, by our tests, and can be under half the real one."]}, "run_times": {"this_property": ["r²SCAN single point, 2 runs (10 atoms): 6 s (32 k-points) and 16 s (128 k-points) on 4 vCPUs (AMD EPYC).", "r²SCAN single point with band energies, 3 runs (10 atoms, 32 k-points): from 12 s (bands at 17 k-points) to 22 s (bands at 61 k-points) on 4 vCPUs (AMD EPYC), summing to 46 s.", "r²SCAN+SOC single point with band energies, 8 runs (10 atoms, 32 k-points): from 10 s (bands at 6 k-points) to 33 s (bands at 91 k-points) on 16 vCPUs (AMD EPYC), summing to 2.9 min.", "Gaussian-process model of a hybrid's correction to the bands, 3 runs: 2 s each on 4 vCPUs (AMD EPYC), summing to 6 s.", "HSE06+SOC single point with band energies, 2 runs (10 atoms, 16 k-points, light settings): 85 s (bands at 12 k-points) and 1.8 min (bands at 18 k-points) on 16 vCPUs (AMD EPYC).", "BoltzTraP2, band interpolation and Boltzmann transport (10 atoms, 6 bands, 353 irreducible k-points): 5 s on 4 vCPUs (AMD EPYC).", "BoltzTraP2, band interpolation and search for valleys (10 atoms, 6 bands, 353 irreducible k-points): 3 s on 4 vCPUs (AMD EPYC).", "Together these used 1.7 vCPU-hours."]}}